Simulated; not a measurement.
{"formula": "Ba9Ge3N2", "space_group": "P-3m1", "property": "electric field gradients and quadrupole couplings", "method": {"name": "r²SCAN", "program": "dft", "known_error": "In our tests on 74 crystals, 83 quadrupole couplings of various elements lay typically 10% from the measured ones, and within 25% four times in five, though small ones can be far off."}, "notes": ["The gradients are for atoms at rest. Vzz is the tensor's principal value of largest size. A coupling is the size of eQVzz/h, for the isotope's tabulated quadrupole moment Q (Stone, IAEA, INDC(NDS)-0833, 2021). A site's number counts its element's sites in the structure's order."], "caution": "Some of these results are doubtful; see the notes after them.", "structure": {"cell": {"a": 7.638, "c": 9.426}, "sites": [["Ba", "3e", 0.5, 0, 0], ["Ba", "6i", 0.1721, 0.8279, 0.3263], ["Ge", "1a", 0, 0, 0], ["Ge", "2d", "1/3", "2/3", 0.6651], ["N", "2d", "1/3", "2/3", 0.1857]], "relaxed_in": "r²SCAN", "starting_structure": "a guess, made by putting other elements into a known structure and scaling its cell"}, "values": {"sites": {"Ba1": {"Vzz_1e21_V_per_m2": -16.5, "asymmetry": 0.08, "isotope": "137Ba", "quadrupole_coupling_size_MHz": 94.0, "highest_NQR_line_MHz": 47.0}, "Ba2": {"Vzz_1e21_V_per_m2": 7.73, "asymmetry": 0.04, "isotope": "137Ba", "quadrupole_coupling_size_MHz": 44.1, "highest_NQR_line_MHz": 22.0}, "Ge1": {"Vzz_1e21_V_per_m2": 0.84, "asymmetry": 0.0, "isotope": "73Ge", "quadrupole_coupling_size_MHz": 3.97, "highest_NQR_line_MHz": 0.662}, "Ge2": {"Vzz_1e21_V_per_m2": -0.07, "asymmetry": 0.0, "isotope": "73Ge", "quadrupole_coupling_size_MHz": 0.309, "highest_NQR_line_MHz": 0.051}, "N": {"Vzz_1e21_V_per_m2": -0.03}}}, "ground_state": {"method": "r²SCAN", "program": "dft", "energy_above_hull_meV_per_atom": 56, "magnetic_order": "none"}, "notes_on_the_results": {"notes": ["At N, a coarser mesh of k-points changes the gradient by 39%.", "By Löwdin's projections, N's p orbital along the axis of Vzz holds 1.38 electrons, and the two across it 1.37 each on average. These counts move charge from anions to cations, so they compare only between sites with like neighbours, and to about 0.03 electron. In our tests an imbalance of under 0.2 electron followed the gradient poorly.", "At Ba1, Ba2, Ge1 and Ge2, a coarser mesh of k-points may change the gradient by up to a quarter, or by 0.04 × 10²¹ V/m² where it is small.", "At N the asymmetry comes out as 0.00, with Vzz along c, and 14N's coupling and highest NQR line as 0.014 and 0.011 MHz. Only Vzz is given as a value, and it shows only that the gradient is near zero, since in a metal so small a one may be mostly the k-mesh's noise.", "The remaining notes are on the crystal's structure and ground state.", "The ground state's bands, in r²SCAN, touch or overlap only slightly, and that functional can close a real gap."]}, "run_times": {"this_property": ["r²SCAN single point with electric field gradients, 2 runs (14 atoms): 10 s (243 k-points) and 20 s (525 k-points) on 16 vCPUs (AMD EPYC).", "r²SCAN single point (14 atoms, 243 k-points): 15 s on 16 vCPUs (AMD EPYC).", "Together these used 12 vCPU-minutes."]}}